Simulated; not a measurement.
{"formula": "CuPtWO6", "space_group": "Pc", "property": "lattice thermal conductivity", "of": {"temperature_K": 600}, "method": {"name": "the phonons' Boltzmann equation with three-phonon, four-phonon and isotope scattering but none by spins, and wave-like tunnelling between branches, on forces from r²SCAN", "program": "The DFT code, phono3py 4.13 and FourPhonon 1.3, with our own scripts for the force constants", "known_error": "In our test of r²SCAN near 300 K on 44 crystals that are bonded in three dimensions, it lay typically 13% above single crystals' measured values and 50% above polycrystals', and one in ten was off by a factor of 2. None of those was a metal or a magnet, or held hydrogen."}, "notes": ["The crystal is taken as perfectly ordered, and any mixing of its elements on one kind of site, as in a solid solution, would usually lower the conductivity, and greatly if their masses differ widely.", "The conductivity is a mean over directions, for the perfect lattice as it is at 0 K, whether or not that survives to this temperature.", "The force constants were fitted to the forces in 70 randomly displaced supercells, with Born charges found by perturbation theory with PBEsol+U, on the crystal as relaxed in that, with a U of 7 eV on Cu and 6.2 eV on W.", "The forces are those of the antiferromagnetic state that was calculated, at 0 K. Heat that the spins carry is left out, and so is their scattering of phonons. That scattering would lower the lattice's part, above all where the spins are disordered. In our test at 300 K, MnF₂, MnO and MnTe, and NiO and Fe₂O₃ with a U, came out at 0.7 to 1.4 times their measured conductivities, but Cr₂O₃ at 3.4 times.", "The strongest bonds set the cubic forces' share, which says little of a loosely held atom.", "The carriers' medians are weighted by the heat that each mode carries, and that of the free path needn't be the product of the other two. These medians follow whichever modes still carry the heat, so more scattering can raise them.", "Branches are counted from the lowest at each wavevector.", "The phonons' mesh has 405 wavevectors, and a listed mode's share of the heat is that of all its equivalent wavevectors together. The modes nearest Γ also stand for the longer waves that the mesh misses, so their shares, and those of the lowest frequencies, depend on the mesh.", "Tunnelling between branches is in the conductivity, and is left out of the shares of the heat and of the medians.", "The heat capacity and the diffusivity too are the vibrations' alone.", "Wavevectors q are in the reciprocal axes of the conventional cell.", "The values leave out spin–orbit coupling.", "The remaining notes are on the crystal's structure and ground state.", "r²SCAN binds monovalent Cu in oxides too weakly against divalent Cu and the metal, by about 0.1 eV for each Cu atom in our test against measurement. So it makes Cu₂O unstable against CuO and Cu, though the real one is stable.", "r²SCAN can choose the wrong magnetic order, or give one to a crystal that really has none."], "caution": "The crystal's structure or ground state is in some doubt; see the notes after the results.", "structure": {"cell": {"a": 4.621, "b": 4.636, "c": 10.144, "beta": 115.64}, "sites": [["Cu", "2a", 0, 0.2492, 0], ["Pt", "2a", 0.327, 0.2639, 0.3313], ["W", "2a", 0.6672, 0.2405, 0.6696], ["O", "2a", 0.0218, 0.4287, 0.8265], ["O", "2a", 0.3203, 0.0577, 0.5046], ["O", "2a", 0.3798, 0.4722, 0.172], ["O", "2a", 0.6087, 0.029, 0.8116], ["O", "2a", 0.6977, 0.4315, 0.5063], ["O", "2a", 0.9665, 0.0673, 0.164]], "relaxed_in": "r²SCAN", "starting_structure": "a calculated one from the Alexandria database"}, "values": {"conductivity_W_per_m_K": 4.0, "conductivity_by_axis_W_per_m_K": {"a": 3.9, "b": 3.6, "c": 4.7}, "principal_conductivities_W_per_m_K": [3.6, 3.6, 4.7], "isotopically_pure_conductivity_W_per_m_K": 4.0, "conductivity_in_100_nm_grains_W_per_m_K": 3.1, "conductivity_by_axis_within_one_100_nm_grain_W_per_m_K": {"a": 3.2, "b": 3.0, "c": 3.4}, "frequency_below_which_heat_is_carried_in_100_nm_grains_cm-1": {"50%": 79, "90%": 201}, "percent_of_heat_by_the_lowest_three_branches_in_100_nm_grains": 60, "lattice_thermal_diffusivity_mm2_per_s": 1.1, "isochoric_heat_capacity_MJ_per_m3_K": 3.49, "heat_carriers": {"median_free_path_nm": 19, "median_speed_km_per_s": 2.8, "median_lifetime_ps": 5.7, "percent_of_heat_capacity_that_carries_half_the_heat": 0.7}, "frequency_below_which_heat_is_carried_cm-1": {"50%": 64, "90%": 176}, "percent_of_heat_by_frequency_cm-1": {"0 to 50": 39, "50 to 100": 36, "100 to 150": 12, "150 to 200": 5, "200 to 250": 2, "250 to 300": 1, "over 300": 4}, "percent_of_heat_by_branch": {"1": 28, "2": 19, "3": 21, "4": 6, "5": 10, "6": 2, "7 to 54": 15}, "modes_that_carry_the_most_heat": [{"branch": 3, "at": "q = (0, 0, 1/5)", "equivalent_wavevectors": 2, "frequency_cm-1": 48, "speed_km_per_s": 6.4, "lifetime_ps": 16, "percent_of_heat": 3.4}, {"branch": 3, "at": "q = (0, 1/9, 1/5)", "equivalent_wavevectors": 4, "frequency_cm-1": 64, "speed_km_per_s": 5.8, "lifetime_ps": 9.4, "percent_of_heat": 3.1}, {"branch": 1, "at": "q = (0, 0, 1/5)", "equivalent_wavevectors": 2, "frequency_cm-1": 22, "speed_km_per_s": 3.0, "lifetime_ps": 64, "percent_of_heat": 3.0}, {"branch": 2, "at": "q = (0, 0, 1/5)", "equivalent_wavevectors": 2, "frequency_cm-1": 22, "speed_km_per_s": 3.1, "lifetime_ps": 59, "percent_of_heat": 2.8}, {"branch": 3, "at": "q = (1/9, 0, −1/5)", "equivalent_wavevectors": 2, "frequency_cm-1": 49, "speed_km_per_s": 5.8, "lifetime_ps": 12, "percent_of_heat": 2.4}, {"branch": 1, "at": "q = (1/9, 0, −1/5)", "equivalent_wavevectors": 2, "frequency_cm-1": 26, "speed_km_per_s": 3.0, "lifetime_ps": 42, "percent_of_heat": 2.1}, {"branch": 3, "at": "q = (0, 1/9, 0)", "equivalent_wavevectors": 2, "frequency_cm-1": 41, "speed_km_per_s": 5.1, "lifetime_ps": 13, "percent_of_heat": 2.0}, {"branch": 1, "at": "q = (1/9, 1/9, 0)", "equivalent_wavevectors": 4, "frequency_cm-1": 24, "speed_km_per_s": 2.4, "lifetime_ps": 35, "percent_of_heat": 2.0}], "heat_capacity_weighted_anharmonic_linewidth_percent_of_frequency": 3.2, "cubic_forces_at_classical_thermal_displacements_percent_of_harmonic": 20, "four_phonon_percent_of_heat_carrying_phonons_scattering": 10, "tunnelling_percent_of_conductivity": 15}, "ground_state": {"method": "r²SCAN", "program": "dft", "energy_above_hull_meV_per_atom": 71, "magnetic_order": "antiferromagnetic"}, "notes_on_the_results": {"notes": ["The direction of the lowest principal value lies along b.", "The conductivity would be 10% higher without four-phonon scattering, and unchanged in the relaxation-time approximation.", "Our own correction for the longest sound waves, which phono3py's mesh samples poorly, gives 13% of the conductivity.", "The grains' walls are taken to scatter every phonon. The conductivity in grains includes 0.60 W/(m K) of tunnelling, which was calculated again with the walls' scattering added to the modes' widths. The values by axis within one grain include tunnelling.", "Tunnelling isn't calculated again for the mean values without four-phonon scattering and with one isotope of each element, but is held at 0.60 W/(m K).", "By the fitted force constants, the lowest optical mode at Γ is 81 cm⁻¹, moving the atoms mostly along b, with 52% of its kinetic energy on W, 28% on Pt and 16% on O; and the lowest mode of the waves that double the cell, at q = (0, 0, 1/2), is 51 cm⁻¹, with 39% of its kinetic energy on W, 33% on Pt, 17% on O and 11% on Cu. A mode can be low because its atoms are heavy, so these shares needn't show which atom is held most loosely.", "A separate calculation of its harmonic spectrum, by frozen waves, found no imaginary mode at its own wavevectors.", "The remaining notes are on the crystal's structure and ground state.", "The crystal's relaxation began in space group P4_2nm with 18 atoms in the primitive cell, and didn't keep that symmetry.", "Without a U, the gap in r²SCAN of a compound with moments on an open d shell can be several times too narrow."]}, "run_times": {"this_property": ["Drawing of randomly displaced supercells: 6 s on 4 vCPUs (AMD EPYC).", "r²SCAN single point, 74 runs (spin-polarised): from 42 s (144 atoms, 4 k-points) to 5.6 min (180 atoms, 8 k-points) on 16 vCPUs, summing to 1.9 h.", "PBEsol+U single point, 2 runs (36 atoms, 24 k-points, spin-polarised): 38 to 40 s each on 4 vCPUs (AMD EPYC).", "PBEsol+U single point, 2 runs (36 atoms, 96 k-points, spin-polarised): 41 s each on 16 vCPUs (AMD EPYC).", "PBEsol+U search for the lowest filling of the orbitals (36 atoms, 8 k-points, spin-polarised, light settings): 2.0 min on 4 vCPUs (AMD EPYC).", "PBEsol+U relaxation (36 atoms, 60 k-points, spin-polarised, 6 steps): 66 s on 16 vCPUs (AMD EPYC).", "PBEsol+U single point with band energies, 3 runs (36 atoms, 96 k-points, spin-polarised): from 62 s (bands at 10 k-points) to 1.8 min (bands at 114 k-points) on 16 vCPUs (AMD EPYC), summing to 4.2 min.", "PBEsol+U DFPT permittivity and Born charges with their ground state (36 atoms, 72 k-points, further k-points of its own for the field's response, spin-polarised): 4.6 min on 16 vCPUs (AMD EPYC).", "phono3py and FourPhonon, phonon Boltzmann transport with three-phonon scattering and randomly sampled four-phonon processes, after a fit of force constants to given forces (18 atoms, 405 three-phonon q-points): 11 min on 16 vCPUs (AMD EPYC).", "Together these used 37 vCPU-hours."]}}